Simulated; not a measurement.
{"material": "amorphous Al₇₀Mg₂₀Ti₁₀ oxide", "family": "silicate glasses and oxynitrides", "design": {"base": "Al", "second": "Ti", "second_percent": 10, "third": "Mg", "third_percent": 20, "fourth": null, "fourth_percent": 0, "nitrogen": 0}, "nominal_atomic_percent": {"Al": 28.57, "Mg": 8.16, "O": 59.18, "Ti": 4.08}, "method": "One cell of this glass, which learned potentials quenched from the melt and DFT then relaxed. One cell's values scatter about the glass's. Springs kept the hot anions from pairing. So fast a quench leaves more disorder than a real glass has, and the composition may really crystallise or unmix. VASP then calculated the cells in r²SCAN+rVV10 at one k-point, without spin. A cell counts as relaxed if no force is over 0.15 eV/Å. A learned potential proposes how the ions follow a strain or a field, and directions in which it slides are pinned. That can leave one cell's modulus a fifth too high. The moduli are Voigt's averages, an upper bound. Neighbours are counted within 1.32 times the cation's usual distance to its three nearest anions, and their means are over the cations. The mean bond length averages each kind of bond's median. The formation energy is from the elements' crystals and molecules, whose runs had their own cutoff and k-meshes, with no correction. The electrons' responses are plain r²SCAN's. The spectrum is of independent electrons on a finer mesh, with the empty bands raised by HSE06's shift. Tauc's line is fitted where α is 30,000 to 200,000 per cm, and no gap is given where it ends well below the cells' lowest transitions. The index is at 633 nm, from ε∞ in a finite field, with that spectrum's dispersion.", "check_against_measurements": {"summary": "Against measurements on dense films and bulk glasses of oxides and oxynitrides, this method's mean error, and its root-mean-square error in a change, were: density 1% low and 5% (45 cases); Young's modulus 18% low and 21% (29 cases); index 1% high and 3% (34 cases); dielectric constant κ 3% low and 37% (76 cases); Tauc gap 13% low and 23% (31 cases, and 1 with no value). Over amorphous materials of all sorts, they were 1% high and 2% for 50 bond lengths, and 1% high and 13% for 53 coordination numbers. No formation energy or thermal conductivity was compared.", "properties": {"density": {"bar": "met", "least_change_taken_as_resolved": "12%"}, "Young's modulus": {"bar": "missed, with an error in a change of 21% (23% among films), against a bar of 11% and 64% for predicting no change", "least_change_taken_as_resolved": "26%"}, "refractive index": {"bar": "missed, with an error in a change of 4.1% among films, against a bar of 3.5% and 19% for predicting no change", "least_change_taken_as_resolved": "7%"}, "dielectric constant κ": {"bar": "missed, with an error in a change of 37% (45% among films), against a bar of 15% and 90% for predicting no change", "least_change_taken_as_resolved": "45%"}, "Tauc gap": {"bar": "missed, with an error in a change of 23%, against a bar of 9% and 39% for predicting no change", "least_change_taken_as_resolved": "26%"}, "mean bond length": {"bar": "missed, with an error in a change of 2.7% among films, against a bar of 2% and 22% for predicting no change", "least_change_taken_as_resolved": "4%"}, "mean coordination number": {"bar": "missed, with an error in a change of 13% (15% among films), against a bar of 10% and 69% for predicting no change", "least_change_taken_as_resolved": "17%"}}}, "atoms_in_the_cell": {"Al": 28, "Mg": 8, "O": 58, "Ti": 4}, "density_g_per_cm3": 3.024, "youngs_modulus_gpa": 123.022, "mean_coordination": 4.5, "mean_bond_length_angstrom": 1.845, "formation_energy_ev_per_atom": -3.184, "bulk_modulus_gpa": 90.743, "shear_modulus_gpa": 48.28, "failures": [], "structure_from_the_learned_potential": {"cubic_cell_side_angstrom": 10.427, "positions_angstrom": {"Al": [[6.354, 2.973, 4.082], [9.713, 6.89, 5.132], [9.144, 8.351, 0.174], [4.971, 0.182, 4.142], [8.243, 3.265, 8.194], [0.154, 2.216, 9.575], [5.242, 4.937, 1.949], [5.189, 7.203, 3.965], [3.666, 8.674, 8.932], [2.578, 3.57, 0.864], [10.172, 3.93, 1.275], [8.536, 0.006, 8.187], [2.789, 5.431, 8.719], [5.097, 6.562, 6.756], [3.866, 1.26, 7.176], [1.786, 7.739, 0.124], [7.861, 5.635, 10.363], [9.284, 1.828, 3.487], [4.091, 1.739, 2.232], [0.608, 8.07, 2.859], [1.744, 0.454, 4.137], [5.784, 10.001, 0.642], [0.967, 3.536, 3.85], [8.068, 5.74, 7.498], [6.211, 1.855, 9.129], [8.841, 4.024, 5.164], [0.353, 6.906, 8.114], [8.336, 0.762, 0.778]], "Mg": [[2.461, 5.841, 3.164], [6.487, 8.025, 8.786], [2.861, 0.714, 9.839], [0.966, 3.583, 7.063], [3.59, 9.165, 6.057], [5.286, 4.756, 9.258], [3.15, 9.104, 2.188], [7.918, 5.68, 2.799]], "O": [[6.78, 9.889, 4.277], [9.498, 8.235, 1.961], [8.886, 8.44, 4.705], [4.587, 10.366, 1.799], [8.985, 10.022, 9.901], [3.116, 10.167, 7.974], [4.111, 5.179, 7.551], [1.443, 4.314, 2.205], [3.431, 4.454, 9.993], [2.55, 4.219, 4.468], [4.412, 8.007, 7.435], [8.728, 0.52, 2.51], [6.31, 7.54, 5.596], [8.034, 2.524, 4.58], [7.9, 7.357, 9.95], [0.166, 7.54, 9.837], [9.942, 2.797, 8.073], [3.317, 1.024, 3.696], [2.913, 7.038, 9.408], [5.21, 9.05, 9.757], [9.685, 3.446, 2.916], [0.747, 6.932, 4.185], [1.843, 7.329, 1.808], [4.752, 0.386, 5.923], [1.901, 10.305, 5.773], [6.632, 1.086, 0.223], [6.664, 3.504, 9.047], [4.145, 3.565, 1.926], [4.559, 1.608, 8.765], [6.447, 6.259, 7.907], [8.693, 4.993, 8.952], [9.409, 6.784, 6.928], [2.782, 1.803, 0.979], [0.946, 3.565, 10.379], [7.976, 4.2, 6.669], [7.638, 1.483, 8.132], [2.865, 2.747, 6.801], [9.001, 5.273, 1.204], [9.786, 10.323, 7.014], [7.294, 9.358, 1.245], [6.488, 4.417, 3.098], [1.081, 0.86, 9.0], [4.405, 6.053, 5.208], [5.654, 1.641, 3.247], [1.406, 9.581, 3.052], [2.644, 9.256, 0.048], [4.355, 6.326, 2.618], [7.407, 9.225, 7.554], [1.244, 5.39, 7.931], [6.843, 7.435, 3.041], [0.579, 1.726, 3.995], [9.304, 2.225, 0.401], [5.291, 3.325, 5.444], [6.189, 5.402, 0.506], [1.245, 8.29, 7.53], [0.125, 3.935, 5.382], [8.656, 5.65, 4.544], [4.272, 8.8, 4.079]], "Ti": [[1.093, 10.081, 7.418], [7.859, 8.95, 2.916], [3.801, 4.154, 5.796], [7.398, 8.932, 5.73]]}}, "structure_relaxed_by_dft": {"cubic_cell_side_angstrom": 10.435, "positions_angstrom": {"Al": [[6.357, 2.972, 4.084], [9.711, 6.908, 5.147], [9.145, 8.35, 0.176], [4.974, 0.187, 4.151], [8.252, 3.269, 8.206], [0.156, 2.225, 9.588], [5.247, 4.938, 1.953], [5.191, 7.208, 3.964], [3.667, 8.682, 8.936], [2.582, 3.572, 0.871], [10.182, 3.939, 1.277], [8.552, 0.004, 8.19], [2.793, 5.435, 8.726], [5.099, 6.563, 6.759], [3.88, 1.263, 7.187], [1.788, 7.744, 0.122], [7.866, 5.631, 10.374], [9.296, 1.832, 3.488], [4.097, 1.738, 2.227], [0.61, 8.071, 2.857], [1.744, 0.454, 4.137], [5.79, 10.006, 0.636], [0.962, 3.544, 3.854], [8.076, 5.741, 7.505], [6.223, 1.856, 9.14], [8.844, 4.033, 5.172], [0.362, 6.917, 8.118], [8.346, 0.758, 0.78]], "Mg": [[2.47, 5.842, 3.172], [6.495, 8.029, 8.788], [2.862, 0.716, 9.85], [0.966, 3.585, 7.066], [3.592, 9.174, 6.061], [5.285, 4.751, 9.273], [3.15, 9.125, 2.183], [7.926, 5.685, 2.805]], "O": [[6.774, 9.896, 4.269], [9.504, 8.237, 1.962], [8.87, 8.453, 4.72], [4.584, 10.381, 1.779], [8.993, 10.024, 9.907], [3.128, 10.175, 7.977], [4.118, 5.182, 7.559], [1.453, 4.321, 2.212], [3.431, 4.461, 10.006], [2.541, 4.226, 4.485], [4.404, 8.008, 7.433], [8.732, 0.52, 2.514], [6.3, 7.549, 5.592], [8.04, 2.534, 4.575], [7.901, 7.353, 9.957], [0.164, 7.545, 9.841], [9.951, 2.802, 8.083], [3.32, 1.013, 3.689], [2.914, 7.044, 9.411], [5.217, 9.054, 9.755], [9.702, 3.448, 2.914], [0.738, 6.945, 4.195], [1.85, 7.337, 1.81], [4.761, 0.383, 5.932], [1.909, 10.308, 5.772], [6.644, 1.083, 0.225], [6.669, 3.507, 9.054], [4.151, 3.564, 1.933], [4.569, 1.61, 8.776], [6.454, 6.265, 7.902], [8.692, 4.992, 8.96], [9.42, 6.788, 6.943], [2.781, 1.804, 0.982], [0.95, 3.57, 10.396], [7.983, 4.2, 6.678], [7.651, 1.482, 8.143], [2.871, 2.746, 6.811], [9.007, 5.28, 1.211], [9.807, 10.344, 7.018], [7.3, 9.361, 1.244], [6.495, 4.42, 3.104], [1.097, 0.881, 8.996], [4.412, 6.048, 5.211], [5.652, 1.641, 3.254], [1.402, 9.585, 3.056], [2.646, 9.262, 0.039], [4.358, 6.322, 2.625], [7.425, 9.228, 7.558], [1.253, 5.399, 7.927], [6.845, 7.441, 3.044], [0.583, 1.728, 4.002], [9.308, 2.225, 0.4], [5.292, 3.327, 5.448], [6.194, 5.394, 0.51], [1.246, 8.309, 7.539], [0.121, 3.939, 5.386], [8.657, 5.665, 4.556], [4.275, 8.809, 4.077]], "Ti": [[1.101, 10.106, 7.425], [7.865, 8.958, 2.914], [3.8, 4.156, 5.803], [7.376, 8.946, 5.733]]}}, "run_times": ["melt and quench on the learned potential PET-MAD-S 1.6 (with VASP's single points, to correct its pressure), 6 runs (98 atoms): 6,081 to 10,310 s each on 4 vCPUs (AMD EPYC).", "r²SCAN+rVV10 relaxation in VASP, 6 runs (98 atoms): 272 to 665 s each on 16 vCPUs (AMD EPYC).", "r²SCAN response to a field in VASP, 4 runs (98 atoms): 519 to 1,132 s each on 16 vCPUs (AMD EPYC, Intel Xeon).", "r²SCAN+rVV10 force constants in VASP, 4 runs (98 atoms): 461 to 886 s each on 16 vCPUs (AMD EPYC, Intel Xeon).", "r²SCAN+rVV10 elastic constants in VASP, 6 runs (98 atoms): 600 to 907 s each on 16 vCPUs (AMD EPYC, Intel Xeon).", "HSE06 levels in VASP, 4 runs (98 atoms): 106 to 138 s each on 16 vCPUs (AMD EPYC, Intel Xeon).", "r²SCAN optical spectrum in VASP, 4 runs (98 atoms): 257 to 513 s each on 16 vCPUs (AMD EPYC, Intel Xeon)."]}